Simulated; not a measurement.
{"formula": "Sr6AlMo3O14", "space_group": "C2", "property": "orbital make-up of the electronic states", "method": {"name": "r²SCAN+U (U = 2.7 eV on Mo), with Löwdin's projections of the states", "program": "our DFT code", "known_error": "In our tests on eleven compounds of Cr to Ni, VASP's U, which acts on other orbitals than our DFT code's, gave the d states 1 to 9 points more of the valence edge, in one made the lowest empty state another band's, and moved the d states' centre up by up to 0.4 eV and the anion's p down by up to 0.6 in the five where those were compared, while another choice of orbitals often changes a share by 10 to 60% of itself."}, "notes": ["Our DFT code projects the states on free atoms' orbitals, made orthogonal by Löwdin's method, and our own script averages over energy, so counts and shares are approximate.", "A shell's centre is the mean energy of the middle 80% of its filled states, over all its element's atoms, and its marks are the means around their 10% and 90% points. Its count includes its share of the bonds, so a formally empty shell has one too.", "What a shell has below the lowest energy that is counted, as in the 2s bands of N, O and F, is left out, so its count can be short.", "Energies are from the valence-band top, and states are counted down to −12 eV. A shell may have gaps between its marks, so its centre is a mean and needn't be a level. Weight in a distant band can pull a mark far out, and the centre too.", "The U lowers the filled states of the shell that it acts on and raises the empty ones, so these figures depend on its size.", "The shares of the highest filled and the lowest empty state are means over any states that are degenerate with them. Those within 0.3 eV can differ, since a flatter band nearby can outweigh that state.", "The rest of the states lies in shells that aren't named, such as most elements' outer s, or in no orbital, as between the atoms. Most metals' empty p shells aren't projected on, so their neighbours' counts and shares take in part of that weight.", "The empty d shell of Sr is projected on for the shares, and not for the counts.", "The d shell of Sr is wide enough to take in part of the neighbours' states, so its weight in the filled states can be too high.", "The remaining notes are on the crystal's structure and ground state.", "The gap in r²SCAN+U may be too narrow, but a U on Mo or W can also open a gap in a crystal that is really a metal.", "r²SCAN+U can choose the wrong magnetic order, or give one to a crystal that really has none.", "With a U, an order of the d orbitals can distort a crystal far more than it really does."], "caution": "The crystal's structure or ground state is in some doubt; see the notes after the results.", "structure": {"cell": {"a": 5.559, "b": 20.547, "c": 5.56, "beta": 90.8}, "sites": [["Sr", "2a", 0, 0, 0], ["Sr", "2a", 0, 0.176, 0], ["Sr", "2a", 0, 0.3741, 0], ["Sr", "2b", 0, 0.5006, 0.5], ["Sr", "2b", 0, 0.6764, 0.5], ["Sr", "2b", 0, 0.8695, 0.5], ["Al", "2a", 0, 0.5836, 0], ["Mo", "2a", 0, 0.7769, 0], ["Mo", "2b", 0, 0.0853, 0.5], ["Mo", "2b", 0, 0.2803, 0.5], ["O", "2a", 0, 0.4913, 0], ["O", "2a", 0, 0.6787, 0], ["O", "2a", 0, 0.8782, 0], ["O", "2b", 0, 0.1782, 0.5], ["O", "2b", 0, 0.3815, 0.5], ["O", "2b", 0, 0.9912, 0.5], ["O", "4c", 0.2082, 0.7772, 0.7164], ["O", "4c", 0.2235, 0.2784, 0.795], ["O", "4c", 0.2431, 0.5865, 0.2461], ["O", "4c", 0.2489, 0.586, 0.7561]], "relaxed_in": "r²SCAN+U (U = 2.7 eV on Mo)", "starting_structure": "a guess, made by putting other elements into another crystal's structure, and relaxing or resizing it with learned potentials"}, "values": {"filled_shells": {"Al 3p": {"electrons_per_atom": 0.6, "centre_eV": -5.04, "lower_mark_eV": -6.4, "upper_mark_eV": -3.0}, "Mo 4d": {"electrons_per_atom": 3.7, "centre_eV": -4.36, "lower_mark_eV": -6.7, "upper_mark_eV": -0.2}, "O 2p": {"electrons_per_atom": 5.1, "centre_eV": -3.66, "lower_mark_eV": -6.1, "upper_mark_eV": -1.9}}, "shares_within_0.3_eV_of_the_valence_band_top_percent": {"Mo 4d": 53, "O 2p": 41, "Sr 4d": 4, "the rest": 3}, "shares_within_0.3_eV_of_the_conduction_band_bottom_percent": {"Mo 4d": 62, "O 2p": 29, "Sr 4d": 5, "the rest": 4}, "shares_of_the_highest_filled_state_percent": {"Mo 4d": 53, "O 2p": 42, "Sr 4d": 2, "the rest": 3}, "shares_of_the_lowest_empty_state_percent": {"Mo 4d": 63, "O 2p": 27, "Sr 4d": 5, "the rest": 5}}, "ground_state": {"method": "r²SCAN+U", "program": "our DFT code", "energy_above_hull_meV_per_atom": 4, "magnetic_order": "antiferromagnetic"}, "notes_on_the_results": {"notes": ["The remaining notes are on the crystal's structure and ground state.", "The crystal's relaxation began in space group Amm2 with 24 atoms in the primitive cell, and didn't keep that symmetry.", "The electrons with a U may settle in several states, and this is the lowest that a search found in this cell."]}, "run_times": {"this_property": ["Our DFT code, r²SCAN+U single point with density of states, 2 runs (48 atoms, 48 k-points, 336-point k-mesh for the density of states, spin-polarised): 12 to 13 min each on 16 vCPUs (AMD EPYC).", "Of these, the runs added for the analysis of the shells (methods run: r²SCAN+U) used 3.2 vCPU-hours.", "Of these, the runs added for the analysis of the band edges (methods run: r²SCAN+U) used 3.6 vCPU-hours.", "A calculation may also rest on runs that weren't added for it."]}}